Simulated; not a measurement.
{"formula": "TaVCo", "space_group": "Imma", "property": "relaxed structure and formation energy", "method": {"name": "r²SCAN", "program": "dft", "known_error": "On magnetic metals in our tests, it missed measured formation enthalpies by 0.08 eV per atom and volumes by 2% on average. Its competing phases and elements may have used any of our builds. Put on one zero, their energies agreed within 0.13 meV per atom in nine of ten, but about one magnetic run in fifty ended in another state."}, "notes": ["A learned potential took the relaxation's first steps, and DFT finished it. No distortion of lower symmetry was looked for, except any that an order of spins or orbitals brings, so the crystal may be unstable against one.", "The values with spin–orbit coupling rest on a further run, with no atom moved and the spins started along c. All the others leave it out.", "The hull is built from a list of measured and predicted phases of these elements, in the same method. Most of those were relaxed by a learned potential and then loosely by DFT, which in a few left the potential's cell as it was.", "In our tests the cohesive energies of 22 transition metals missed by 0.4 eV per atom on average, and a compound carries its elements' errors in proportion.", "The states at the Fermi level are averaged over about 0.1 eV.", "The formation energy is relative to bcc Ta, bcc V and ferromagnetic fcc Co (lower in r²SCAN than its usual form).", "r²SCAN puts the magnetic metals Cr, Fe and Co too low in energy beside many of their compounds, so one that has been made can seem unstable, most of all where that element is among its competing phases. In our tests, the formation energies of CoSb, Co₂P, Zr₂Co, HfCo₂, FeGe, FeSi and Cr₃Si lay about 0.1 to 0.2 eV per atom above measured ones, but those of Pt's alloys with Cr or Fe (CrPt₃, FePt, FePt₃ and Fe₃Pt) lay about as far below.", "r²SCAN can give a metal moments that are too large, or that the real one lacks, and can choose the wrong order."], "caution": "Some of these results are doubtful; see the notes after them.", "values": {"formation_energy_eV_per_atom": -0.165, "energy_above_hull_meV_per_atom": 27, "cohesive_energy_eV_per_atom": 5.95, "band_gap_eV": 0.0, "states_at_fermi_level_per_eV_per_atom": 1.0, "unenhanced_sommerfeld_coefficient_mJ_per_K2_per_mol_of_atoms": 2.36, "density_g_per_cm3": 11.79, "volume_Å3_per_atom": 13.65, "magnetic_order": "antiferromagnetic", "kind_of_order_is_decided_in_this_method": false, "net_moment_μB_per_formula_unit": 0.0, "formation_energy_with_spin_orbit_eV_per_atom": -0.17, "band_gap_with_spin_orbit_eV": 0.0, "states_at_fermi_level_with_spin_orbit_per_eV_per_atom": 1.0, "dimensions_of_bonding": 3, "is_polar": false, "nearest_neighbours_Å": {"V–V": 2.4, "V–Co": 2.44, "Ta–V": 2.83}, "neighbours": {"Ta": "6 V (2 at 2.83 and 4 at 2.90 Å), 6 Co (4 at 2.83 and 2 at 2.87 Å) and 4 Ta (2 at 2.97 and 2 at 3.01 Å)", "V": "2 V at 2.40 Å, 4 Co at 2.44 Å and 6 Ta (2 at 2.83 and 4 at 2.90 Å) [icosahedron]", "Co": "4 V at 2.44 Å, 2 Co at 2.49 Å and 6 Ta (4 at 2.83 and 2 at 2.87 Å) [icosahedron]"}, "lowest_mixture_of_other_formulas": [{"formula": "TaVCo2", "space_group": "Fm-3m", "share_of_atoms": 0.4, "formation_energy_eV_per_atom": -0.193, "structure_is_from": "our own calculations"}, {"formula": "Ta4V7Co", "space_group": "C2", "share_of_atoms": 0.4, "formation_energy_eV_per_atom": -0.183, "structure_is_from": "our own calculations"}, {"formula": "TaCo", "space_group": "Pm-3m", "share_of_atoms": 0.2, "formation_energy_eV_per_atom": -0.207, "structure_is_from": "the Materials Project"}], "energy_above_that_mixture_meV_per_atom": 27}, "structure": {"cell": {"a": 4.794, "b": 4.978, "c": 6.864}, "sites": [["Ta", "4e", 0, 0.25, 0.6227], ["V", "4c", 0.25, 0.25, 0.25], ["Co", "4a", 0, 0, 0]], "relaxed_in": "r²SCAN", "before_relaxation": {"source": "a calculated one from the Alexandria database", "space_group": "Imma", "cell": {"a": 4.823, "b": 4.991, "c": 6.912}, "sites": [["Ta", "4e", 0, 0.25, 0.6229], ["V", "4c", 0.25, 0.25, 0.25], ["Co", "4a", 0, 0, 0]]}}, "notes_on_the_results": {"notes": ["Another structure of this formula, one from OQMD in space group Amm2, lies 10 meV per atom below the crystal. That structure has a formation energy of −0.175 eV per atom and 13.7 Å³ per atom, and is listed with 12 atoms in its primitive cell. On its own mesh of k-points, that structure's gap is zero in r²SCAN.", "The magnetic order is undecided, since the lowest states are too close to rank with confidence."]}, "run_times": {"relaxation_and_ground_state": ["The learned potential PET-OMat, first guess at the structure, which DFT may not use (6 atoms): 13 s on 4 vCPUs (AMD EPYC).", "r²SCAN single point, 6 runs: from 9 s (6 atoms, 8×8×8 k-mesh, light settings) to 64 s (12 atoms, 256 k-points, spin-polarised, light settings) on 4 vCPUs, summing to 3.1 min.", "r²SCAN single point, 7 runs (spin-polarised): from 10 s (6 atoms, 1,152 k-points) to 27 s (24 atoms, 128 k-points, light settings) on 16 vCPUs (AMD EPYC), summing to 2.2 min.", "r²SCAN relaxation, 2 runs (6 atoms, 8×8×8 k-mesh, spin-polarised): 10 s (5 steps) and 15 s (4 steps) on 16 vCPUs (AMD EPYC).", "r²SCAN single point (12 atoms, 256 k-points, spin-polarised, light settings): 58 s on 4 vCPUs (AMD EPYC).", "r²SCAN single point with band energies (6 atoms, 1,152 k-points, bands at 744 k-points, spin-polarised): 18 s on 16 vCPUs (AMD EPYC).", "r²SCAN single point with density of states (6 atoms, 6×6×6 k-mesh, 12×12×12 k-mesh for the density of states, spin-polarised): 15 s on 16 vCPUs (Intel Xeon).", "r²SCAN+SOC single point with density of states (6 atoms, 6×6×6 k-mesh, 12×12×12 k-mesh for the density of states): 29 s on 16 vCPUs (Intel Xeon).", "Together these used 75 vCPU-minutes."]}}